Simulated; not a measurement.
{"material": "amorphous SiO₂/largely crystalline HfO₂ with an oxide layer of 50% Dy and 50% Y", "family": "dipole layers between amorphous silica and largely crystalline hafnia", "design": {"dopant": "Dy", "codopant": "Y", "share": 50}, "added_cations_1e14_per_cm2": {"Dy": 3.63, "Y": 3.63}, "method": "Learned potentials made this structure. NEP89 quenched the two films, and PET-MAD relaxed them, and then, with every mass set to 25 u, melted the middle of the stack at 5000 K, held it at 3200 K for 4.5 ps, cooled it to 1400 K in 9 ps and then to 100 K, and relaxed it. r²SCAN in our DFT code at 500 eV (PAW, Γ point, dipole correction) then relaxed it for up to 12 steps, towards 0.12 eV/Å. Atoms tagged 0 stayed where the potentials put them, and those tagged 2 moved as one body. The undoped stacks' and crystalline oxides' values were calculated beforehand in our DFT code, with the same PAW files. A threshold shift is the vacuum step of a blank, which is the same stack with a layer of HfO₂, less this stack's. The learned potential is poor for open 4f shells, so it melted Y in place of Dy, and only the DFT relaxation tells the two apart. There Dy is trivalent, with its 4f electrons held in the core, so their levels are left out of the gap.", "check_against_measurements": "This method missed its check: for six elements, differences between mean shifts were 0.32 V off, where 0.25 was allowed and predicting no change gives 0.44. That supports a large change's direction, and not its size. The other quantities are unchecked. Measured with Dy alone, in other stacks: about −0.25 V from a 1 nm cap, of which an unknown share reached the interface (Van Elshocht et al., Journal of Vacuum Science and Technology B 27, 209, 2009). Measured with Y alone, in other stacks: −0.14 V for 0.1 nm of its oxide, and −0.22 V for 0.7 nm (Zheng et al., IEEE Transactions on Electron Devices, 2022).", "limits": "There is no silicon channel, gate metal or fixed charge, and the layer was put at the interface by hand. The potentials have no explicit long-range electrostatics. PET-MAD's energies favour large dipoles more than r²SCAN's do, so it probably exaggerates differences between layers. The slab's free faces can set its gap. The melt's height is fixed by an assumed volume for each oxide, which the added thickness mostly repeats.", "note": "This is one small glass. Its step scatters from glass to glass by 0.6 to 1.2 V, depending on the layer, so only the mean of many is a prediction. A state's shares are as our DFT code divides it among the atoms, and another division would give other shares.", "caution": "Some of these results are doubtful; see the notes after them.", "zero_of_the_shifts": "The blank only adds HfO₂ to HfO₂, which should shift nothing, yet its vacuum step lies 0.26 ± 0.05 V from that of the stack with no layer, for an unknown cause. So the zero of these shifts is unsure by about that much, and those from the blank were mostly more negative than the measured ones.", "threshold_shift_of_all_cells_V": {"mean": -0.301, "standard_error": 0.07, "cells": 128, "mean_from_the_stack_with_no_layer": -0.036}, "r2SCAN": {"vacuum_step_hafnia_less_silica_eV": -1.211, "slab_gap_eV": 4.28, "highest_filled_state_shares": {"Si": 0.01, "O": 0.95, "Hf": 0.02, "Dy": 0.01, "Y": 0.01}, "lowest_empty_state_shares": {"Si": 0.0, "O": 0.39, "Hf": 0.61, "Dy": 0.0, "Y": 0.0}, "threshold_shift_V": -0.641, "largest_force_left_eV_per_angstrom": 0.115, "dopants": {"Dy": {"effective_coordination_number": 5.56, "oxygen_bond_angstrom": 2.3, "share_of_its_oxygens_on_Si": 0.45, "share_of_its_oxygens_on_Hf": 0.7}, "Y": {"effective_coordination_number": 4.68, "oxygen_bond_angstrom": 2.24, "share_of_its_oxygens_on_Si": 0.47, "share_of_its_oxygens_on_Hf": 0.63}}, "Si_O_Si_bridges": 41, "oxygens_on_one_Si": 14, "O_O_bonds": 0}, "structure_from_the_learned_potentials": {"cell_angstrom": [10.5, 10.5, 29.0], "elements": "Si Si Si O O O O O Si O O O O O O O O O Si O Si O O O Si O O O O O Si O Si O O Si Si O Si Si Si O O O Si O O O Si O O Si O Si Si O O O O O O O O Si O O O Si Si O Si Si Hf O O Hf Hf O Hf O O O O O O Hf O Hf O Hf Hf O O Hf Hf O O O O Hf O O Hf O O O O Hf Hf Hf O Hf O O O O O Hf O O O O O Hf O Hf Hf O Hf O O O Hf O Hf O O O O O Hf O O O Dy Dy O Dy O O O O O Y O Y O O O O Y O Y Dy", "tags": "10100011001001011011010010101011010110001111011001101101000110010101100012212221222112122222121212221112112111221111212111212122111122222121112111111111111111111111", "positions_angstrom": [[5.134, 9.476, 10.679], [5.356, 6.507, 5.778], [5.489, 1.678, 9.149], [4.18, 5.397, 5.618], [1.628, 4.806, 5.546], [1.114, 8.47, 7.713], [5.799, 2.806, 14.797], [4.953, 2.68, 10.333], [8.049, 5.33, 5.99], [6.78, 2.412, 8.443], [9.236, 9.852, 12.454], [6.089, 2.103, 5.926], [2.906, 4.525, 7.842], [3.116, 9.885, 15.95], [0.042, 10.028, 5.914], [0.187, 1.624, 12.997], [5.775, 9.338, 12.163], [6.75, 5.894, 5.185], [3.115, 5.569, 9.033], [7.014, 1.21, 17.082], [1.043, 8.726, 6.12], [5.412, 8.171, 9.716], [2.514, 9.02, 5.561], [9.442, 9.755, 8.246], [0.285, 1.778, 9.419], [4.476, 9.098, 7.465], [3.51, 9.649, 10.854], [7.927, 3.803, 6.499], [1.45, 9.943, 12.455], [8.487, 1.21, 6.696], [9.245, 3.888, 10.609], [1.601, 2.706, 9.717], [0.017, 8.71, 8.87], [8.03, 3.821, 11.632], [3.513, 2.834, 5.905], [4.571, 4.046, 11.108], [0.032, 0.269, 12.159], [0.571, 7.324, 5.46], [4.574, 1.642, 6.278], [4.758, 7.742, 8.299], [4.281, 3.002, 15.104], [0.177, 0.626, 10.527], [5.752, 0.28, 9.915], [3.399, 1.659, 14.675], [0.358, 5.767, 5.899], [9.416, 2.619, 9.641], [1.022, 8.758, 10.162], [5.62, 6.753, 7.361], [9.351, 6.058, 8.425], [1.809, 5.411, 9.968], [8.936, 5.079, 9.598], [4.083, 9.208, 5.884], [4.389, 5.189, 9.974], [1.642, 3.987, 10.695], [9.804, 0.37, 7.118], [9.602, 7.437, 9.189], [4.896, 7.964, 5.159], [0.142, 5.61, 7.52], [4.504, 1.344, 7.883], [6.41, 10.388, 14.701], [3.391, 4.314, 14.663], [0.369, 1.413, 7.822], [4.37, 0.25, 5.46], [7.234, 4.802, 12.67], [9.456, 5.36, 5.164], [2.497, 7.615, 12.202], [3.315, 7.041, 8.465], [2.111, 8.921, 11.355], [7.201, 10.38, 16.136], [8.207, 6.273, 7.311], [3.06, 4.377, 6.218], [7.349, 2.369, 6.907], [6.149, 7.286, 16.215], [9.83, 5.24, 23.784], [6.333, 8.046, 23.84], [7.908, 8.283, 19.77], [1.083, 9.198, 23.409], [9.832, 10.489, 23.786], [8.08, 3.947, 23.413], [2.708, 6.536, 20.202], [1.082, 7.728, 22.018], [1.08, 5.203, 21.826], [2.83, 5.24, 23.78], [8.044, 6.925, 18.247], [0.799, 7.706, 18.085], [2.832, 1.364, 22.31], [1.464, 10.313, 17.844], [8.083, 9.196, 23.413], [6.328, 2.797, 23.841], [6.33, 1.36, 22.315], [1.081, 3.948, 23.408], [8.079, 2.476, 22.027], [5.952, 5.287, 16.398], [2.832, 6.614, 22.31], [8.118, 5.214, 19.537], [4.59, 10.453, 21.828], [2.577, 7.074, 15.973], [2.832, 8.05, 23.836], [4.587, 5.204, 21.828], [4.582, 3.947, 23.411], [9.586, 6.872, 20.243], [4.482, 7.35, 17.602], [1.153, 0.784, 19.561], [8.082, 7.727, 22.024], [5.997, 8.812, 19.819], [4.227, 0.9, 18.086], [8.08, 5.2, 21.83], [2.598, 8.523, 17.362], [9.242, 5.784, 14.541], [2.659, 1.266, 16.767], [4.584, 7.728, 22.022], [9.829, 1.361, 22.313], [9.335, 4.73, 16.26], [7.142, 3.604, 18.813], [5.195, 7.923, 14.661], [6.529, 6.434, 20.242], [8.081, 10.451, 21.831], [8.134, 1.318, 18.915], [6.331, 5.238, 23.787], [9.973, 4.582, 19.166], [7.776, 4.31, 14.136], [10.434, 7.443, 14.878], [1.08, 10.453, 21.826], [0.221, 3.594, 17.382], [9.834, 8.049, 23.836], [4.635, 10.33, 19.715], [4.585, 9.198, 23.411], [1.079, 2.476, 22.019], [0.907, 6.149, 19.361], [8.733, 10.051, 15.693], [6.255, 1.282, 20.029], [9.818, 1.388, 20.147], [6.333, 6.611, 22.314], [4.582, 2.478, 22.021], [9.83, 6.612, 22.312], [6.332, 10.488, 23.789], [2.833, 10.49, 23.779], [9.222, 2.315, 17.621], [2.829, 2.8, 23.834], [4.464, 5.031, 18.89], [4.596, 6.944, 19.571], [2.996, 1.125, 20.283], [9.832, 2.799, 23.838], [3.394, 8.838, 19.268], [3.639, 5.306, 16.808], [4.944, 2.964, 18.984], [7.954, 7.295, 15.302], [7.313, 3.501, 16.178], [2.966, 3.811, 11.715], [5.646, 4.556, 12.221], [0.192, 4.066, 11.421], [8.686, 9.816, 18.806], [1.624, 5.067, 17.834], [1.814, 6.724, 14.036], [1.58, 2.324, 18.434], [9.422, 8.314, 16.722], [1.209, 2.558, 15.929], [0.502, 4.998, 13.929], [7.872, 6.321, 12.755], [4.028, 3.028, 16.793], [4.43, 9.857, 14.09], [6.71, 9.087, 17.014], [1.483, 3.03, 13.831], [7.652, 8.797, 13.383]]}, "structure_after_r2SCAN": {"cell_angstrom": [10.5, 10.5, 29.0], "elements": "Si Si Si O O O O O Si O O O O O O O O O Si O Si O O O Si O O O O O Si O Si O O Si Si O Si Si Si O O O Si O O O Si O O Si O Si Si O O O O O O O O Si O O O Si Si O Si Si Hf O O Hf Hf O Hf O O O O O O Hf O Hf O Hf Hf O O Hf Hf O O O O Hf O O Hf O O O O Hf Hf Hf O Hf O O O O O Hf O O O O O Hf O Hf Hf O Hf O O O Hf O Hf O O O O O Hf O O O Dy Dy O Dy O O O O O Y O Y O O O O Y O Y Dy", "tags": "10100011001001011011010010101011010110001111011001101101000110010101100012212221222112122222121212221112112111221111212111212122111122222121112111111111111111111111", "positions_angstrom": [[5.112, 9.486, 10.666], [5.356, 6.507, 5.778], [5.488, 1.661, 9.141], [4.18, 5.397, 5.618], [1.628, 4.806, 5.546], [1.114, 8.47, 7.713], [5.235, 2.69, 14.719], [4.846, 2.631, 10.278], [8.049, 5.33, 5.99], [6.78, 2.412, 8.443], [9.161, 9.802, 12.403], [6.089, 2.103, 5.926], [2.906, 4.525, 7.842], [2.326, 9.714, 15.714], [0.042, 10.028, 5.914], [-0.23, 1.726, 12.834], [5.66, 9.268, 12.158], [6.75, 5.894, 5.185], [3.074, 5.577, 9.027], [6.274, 1.128, 16.998], [1.043, 8.726, 6.12], [5.384, 8.171, 9.717], [2.514, 9.02, 5.561], [9.442, 9.755, 8.246], [0.208, 1.797, 9.387], [4.476, 9.098, 7.465], [3.476, 9.75, 10.775], [7.927, 3.803, 6.499], [1.37, 10.212, 12.353], [8.487, 1.21, 6.696], [9.148, 3.882, 10.58], [1.512, 2.714, 9.701], [0.017, 8.71, 8.87], [7.899, 3.697, 11.543], [3.513, 2.834, 5.905], [4.422, 3.97, 11.064], [-0.158, 0.338, 12.067], [0.571, 7.324, 5.46], [4.574, 1.642, 6.278], [4.758, 7.742, 8.299], [3.711, 2.85, 15.015], [0.011, 0.608, 10.431], [5.789, 0.27, 9.909], [2.782, 1.556, 14.592], [0.358, 5.767, 5.899], [9.359, 2.662, 9.564], [1.002, 8.775, 10.178], [5.62, 6.753, 7.361], [9.351, 6.058, 8.425], [1.735, 5.434, 9.932], [8.881, 5.113, 9.609], [4.083, 9.208, 5.884], [4.32, 5.166, 9.976], [1.551, 4.004, 10.653], [9.804, 0.37, 7.118], [9.618, 7.431, 9.193], [4.896, 7.964, 5.159], [0.142, 5.61, 7.52], [4.504, 1.344, 7.883], [5.706, 10.267, 14.626], [2.88, 4.185, 14.554], [0.369, 1.413, 7.822], [4.37, 0.25, 5.46], [7.038, 4.616, 12.585], [9.456, 5.36, 5.164], [2.458, 7.984, 12.408], [3.315, 7.041, 8.465], [2.065, 9.126, 11.333], [6.456, 10.31, 16.054], [8.207, 6.273, 7.311], [3.06, 4.377, 6.218], [7.349, 2.369, 6.907], [5.517, 7.148, 16.162], [9.038, 5.156, 23.605], [5.541, 7.963, 23.661], [7.122, 8.225, 19.62], [0.292, 9.114, 23.23], [9.04, 10.406, 23.606], [7.289, 3.863, 23.234], [1.942, 6.438, 20.041], [0.29, 7.644, 21.839], [0.288, 5.12, 21.647], [2.039, 5.156, 23.601], [7.275, 6.875, 18.079], [0.05, 7.584, 17.963], [2.04, 1.28, 22.131], [0.664, 10.169, 17.608], [7.292, 9.113, 23.234], [5.537, 2.713, 23.662], [5.539, 1.277, 22.136], [0.289, 3.864, 23.229], [7.287, 2.392, 21.848], [5.35, 5.157, 16.351], [2.041, 6.53, 22.131], [7.369, 5.145, 19.371], [3.798, 10.369, 21.648], [1.749, 6.923, 15.875], [2.041, 7.966, 23.656], [3.795, 5.12, 21.649], [3.79, 3.864, 23.232], [8.792, 6.78, 20.068], [3.748, 7.233, 17.451], [0.377, 0.627, 19.356], [7.29, 7.643, 21.845], [5.218, 8.724, 19.671], [3.443, 0.729, 17.879], [7.289, 5.117, 21.651], [1.858, 8.413, 17.202], [8.679, 5.81, 14.517], [1.924, 1.128, 16.547], [3.792, 7.644, 21.843], [9.038, 1.278, 22.134], [8.724, 4.743, 16.237], [6.437, 3.464, 18.715], [4.394, 7.689, 14.71], [5.765, 6.345, 20.064], [7.289, 10.368, 21.652], [7.385, 1.31, 18.794], [5.539, 5.154, 23.608], [9.222, 4.475, 19.047], [7.442, 4.11, 14.076], [9.673, 7.676, 14.711], [0.288, 10.369, 21.647], [-0.465, 3.503, 17.267], [9.043, 7.965, 23.657], [3.852, 10.23, 19.545], [3.794, 9.114, 23.232], [0.288, 2.393, 21.84], [0.153, 6.024, 19.226], [8.01, 10.037, 15.555], [5.471, 1.185, 19.868], [9.078, 1.319, 19.976], [5.541, 6.527, 22.135], [3.79, 2.394, 21.842], [9.039, 6.529, 22.133], [5.54, 10.404, 23.61], [2.041, 10.406, 23.6], [8.48, 2.255, 17.445], [2.038, 2.716, 23.655], [3.73, 4.925, 18.729], [3.828, 6.821, 19.416], [2.204, 0.999, 20.1], [9.04, 2.715, 23.659], [2.623, 8.73, 19.108], [2.937, 5.204, 16.621], [4.204, 2.849, 18.782], [7.306, 7.256, 15.21], [6.726, 3.416, 16.08], [2.847, 3.781, 11.65], [5.468, 4.413, 12.196], [0.103, 4.089, 11.4], [7.98, 9.741, 18.685], [0.951, 4.941, 17.754], [1.088, 7.083, 13.922], [0.84, 2.153, 18.245], [8.704, 8.331, 16.727], [0.534, 2.555, 15.763], [0.013, 5.206, 13.896], [7.65, 6.125, 12.686], [3.375, 2.913, 16.682], [3.809, 9.544, 13.897], [6.067, 8.995, 16.934], [0.95, 3.2, 13.752], [7.498, 9.001, 13.495]]}, "notes_on_the_results": {"known_limit": "Where our DFT code holds a lanthanide's 4f shell in the core, it uses pslibrary's PAW files with an added f projector. That projector was set by agreement with VASP, so a repeat in VASP isn't wholly independent. "}, "run_times": ["melt and quench of 2 cells with the learned potential PET-MAD, 64 runs (164 atoms): 2,441 to 5,552 s each on 4 vCPUs (AMD EPYC, Intel Xeon).", "r²SCAN relaxation in our DFT code, 128 runs (164 atoms): 108 to 2,228 s each on 16 vCPUs (AMD EPYC, Intel Xeon).", "HSE06 single point in our DFT code, 4 runs (164 atoms): 458 to 1,429 s each on 16 vCPUs (AMD EPYC, Intel Xeon)."]}